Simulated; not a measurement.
{"formula": "KNaCuSi4O10", "space_group": "P-1", "property": "magnetic ground state among collinear orders", "method": {"name": "r²SCAN+U (U = 3 eV on Cu)", "program": "dft", "known_error": "It can choose the wrong order, or give one to a crystal that really has none, and on three antiferromagnets of divalent Cu in our tests, r²SCAN with a U made the strongest coupling 1.3 to 1.9 times the measured one. Its competing phases and elements may have used one too. Put on one zero, their energies agreed within 0.13 meV per atom in nine of ten, but about one magnetic run in fifty ended in another state."}, "notes": ["The moments are spins alone, and a site's is that within a sphere whose radius is about 0.4 of its atom's shortest bond.", "A label such as O1 counts that element's sites, in the structure's order.", "In our tests on ten oxides and oxychlorides of divalent Cu, the gap in r²SCAN with a U missed measured ones by 0.4 eV on average, and was from 1.0 too narrow to 0.4 too wide."], "caution": "Some of these results are doubtful; see the notes after them.", "structure": {"cell": {"a": 6.98, "b": 7.96, "c": 9.772, "alpha": 105.39, "beta": 99.19, "gamma": 114.21}, "sites": [["K", "2i", 0.1761, 0.2946, 0.4974], ["Na", "2i", 0.1629, 0.6251, 0.908], ["Cu", "2i", 0.3353, 0.3743, 0.0869], ["Si", "2i", 0.0623, 0.8542, 0.2229], ["Si", "2i", 0.3072, 0.6748, 0.3592], ["Si", "2i", 0.3483, 0.1153, 0.778], ["Si", "2i", 0.4615, 0.7843, 0.7121], ["O", "2i", 0.0546, 0.3039, 0.942], ["O", "2i", 0.0947, 0.0658, 0.7066], ["O", "2i", 0.1285, 0.7569, 0.339], ["O", "2i", 0.2116, 0.4559, 0.2447], ["O", "2i", 0.2804, 0.0551, 0.2441], ["O", "2i", 0.3323, 0.9036, 0.7777], ["O", "2i", 0.3579, 0.6835, 0.5303], ["O", "2i", 0.4199, 0.6072, 0.7691], ["O", "2i", 0.4621, 0.1649, 0.6501], ["O", "2i", 0.4699, 0.292, 0.9348]], "relaxed_in": "r²SCAN+U (U = 3 eV on Cu)", "starting_structure": "a measured one from the Crystallography Open Database"}, "values": {"magnetic_order": "ferromagnetic", "kind_of_order_is_decided_in_this_method": false, "net_moment_μB_per_formula_unit": 1.0, "magnetisation_T": 0.051, "site_moments_μB": {"Cu": 0.75, "O1": 0.04, "O4": 0.05, "O8": 0.05, "O10": 0.05}, "list_of_orders": [{"order": "spins opposed in all of the Cu–Cu pairs at 3.38 Å, none at 5.98 Å and none at 7.50 Å", "energy_meV_per_magnetic_atom": -0.2}, {"order": "spins opposed in all of the Cu–Cu pairs at 3.38 Å, none at 5.98 Å and all at 7.50 Å", "energy_meV_per_magnetic_atom": -0.2}, {"order": "spins opposed in none of the Cu–Cu pairs at 3.38 Å, all at 5.98 Å and all at 7.50 Å", "energy_meV_per_magnetic_atom": -0.2}, {"order": "spins opposed in none of the Cu–Cu pairs at 3.38 Å, all at 5.98 Å and none at 7.50 Å", "energy_meV_per_magnetic_atom": -0.2}, {"order": "parallel spins", "energy_meV_per_magnetic_atom": 0}]}, "ground_state": {"method": "r²SCAN+U", "program": "dft", "energy_above_hull_meV_per_atom": 0}, "notes_on_the_results": {"notes": ["By their coarse meshes of k-points, the list's energies can be several meV off.", "The lowest orders that were compared lie within 1 meV per magnetic atom of each other, so in this method the crystal would order only below about 10 K, if at all, unless other pairs of spins couple more strongly.", "The magnetic order is undecided, since the lowest states are too close to rank with confidence. One of them has opposed spins and no net moment, and the values are for another.", "No state is clearly lower than this one, of those found from 17 collinear starts. The list's distances and energies, per Cu, are from rougher runs with fewer k-points, on the structure relaxed from parallel spins. With the two compared states relaxed and with the full k-points, the lowest of them lies 0.1 meV per Cu below this state, which is too little to count. The gap depends on the order: in r²SCAN+U and on the same k-points, another state, with opposed spins and no net moment, has a gap that is 0.05 eV wider. The list leaves out further states, from −0.1 up.", "The electrons with a U may settle in several states, and this is the lowest that a search found in this cell."]}}